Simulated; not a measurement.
{"formula": "La6FeGe2S14", "space_group": "P3", "property": "lattice thermal conductivity", "of": {"temperature_K": 600}, "method": {"name": "the phonons' Boltzmann equation with three-phonon, four-phonon and isotope scattering but none by spins, and wave-like tunnelling between branches, on forces from r²SCAN", "program": "The DFT code, phono3py 4.13 and FourPhonon 1.3, with our own scripts for the force constants", "known_error": "In our tests near 300 K, some in PBEsol, crystals that were too anharmonic for this method or had imaginary modes came out at 0.3 to 4 times the measured value."}, "notes": ["The crystal is taken as perfectly ordered, and any mixing of its elements on one kind of site, as in a solid solution, would usually lower the conductivity, and greatly if their masses differ widely.", "The forces are those of the ferromagnetic state that was calculated, at 0 K. Heat that the spins carry is left out, and so is their scattering of phonons. That scattering would lower the lattice's part, above all where the spins are disordered. In our test at 300 K, MnF₂, MnO and MnTe, and NiO and Fe₂O₃ with a U, came out at 0.7 to 1.4 times their measured conductivities, but Cr₂O₃ at 3.4 times.", "An element's sites are numbered in the order in which the structure lists them.", "Wavevectors q are in the reciprocal axes of the conventional cell.", "The remaining notes are on the crystal's structure and ground state.", "r²SCAN can choose the wrong magnetic order, or give one to a crystal that really has none."], "caution": "Some of these results are doubtful; see the notes after them.", "structure": {"cell": {"a": 10.355, "c": 5.854}, "sites": [["La", "3d", 0.1264, 0.3551, 0], ["La", "3d", 0.356, 0.2306, 0.4972], ["Fe", "1a", 0, 0, 0.7313], ["Ge", "1b", "1/3", "2/3", 0.585], ["Ge", "1c", "2/3", "1/3", 0.0785], ["S", "1b", "1/3", "2/3", 0.2126], ["S", "1c", "2/3", "1/3", 0.7066], ["S", "3d", 0.0837, 0.2403, 0.4973], ["S", "3d", 0.1075, 0.5853, 0.732], ["S", "3d", 0.2403, 0.1541, 0.9681], ["S", "3d", 0.5207, 0.1079, 0.2267]], "relaxed_in": "r²SCAN", "starting_structure": "a guess, made by putting other elements into another crystal's structure, and relaxing or resizing it with learned potentials"}, "values": {"conductivity_W_per_m_K": null}, "ground_state": {"method": "r²SCAN", "program": "dft", "energy_above_hull_meV_per_atom": 0, "magnetic_order": "ferromagnetic", "kind_of_order_is_decided_in_this_method": false}, "notes_on_the_results": {"notes": ["The conductivity isn't settled, since at 600 K the calculated widths of its phonons are on average 11.8% of their frequencies, and we trust this perturbation theory only up to 8%. The fitted force constants give no imaginary phonon.", "The solution itself came to 0.52 W/(m K), as a mean over directions. That and the figures below may be far off, and count as no values. In our tests, crystals that were too anharmonic mostly came out at 0.4 to 0.9 times their measured conductivities, but CuI at 4 times. The force constants were fitted to the forces in 92 randomly displaced supercells, with Born charges found by perturbation theory with PBEsol+U, on the crystal as relaxed in that, with a U of 3.5 eV on Fe.", "By direction, the solution came to 0.49 W/(m K) in the plane of a and b, and 0.57 along c.", "The heat capacity is 1.71 MJ/(m³ K). In displacements as large as classical thermal motion's, the cubic forces are 24% of the harmonic ones. The strongest bonds set that figure, which says little of a loosely held atom. Over all the modes, most of which carry little heat, the phonons' widths are on average 11.8% of their frequencies. Four-phonon collisions make 23% of the scattering of those that carry the heat.", "Half of the heat is carried by phonons below 34 cm⁻¹, and nine tenths below 79, in a spectrum that reaches 433 and whose widest gap runs from 311 to 362. Half is carried by free paths of over 6.0 nm, in modes that hold 0.32% of the heat capacity. Half is carried by phonons that are faster than 2.4 km/s, and half by those that live longer than 1.8 ps. These medians follow whichever modes still carry the heat, so more scattering can raise them.", "By frequency, in steps of 20 cm⁻¹ from zero, the shares of the heat are 13, 44, 20, 13, 3, 1, 1 and 1%, with 4% above 160. By branch, counted from the lowest at each wavevector, the first 6 carry 12, 38, 23, 3, 4 and 5%, and the other 63 together 15%.", "These are the 8 modes with the largest shares of the heat on this mesh of 275 wavevectors, each with its number of equivalent wavevectors, its frequency, speed and lifetime, and their joint share: branch 2 at q = (1/5, 0, 0), ×6, 21 cm⁻¹, 2.8 km/s, 10 ps, 12.4%; branch 3 at q = (0, 0, 1/11), ×2, 23 cm⁻¹, 4.5 km/s, 9.6 ps, 6.6%; branch 2 at q = (0, 0, 1/11), ×2, 15 cm⁻¹, 2.8 km/s, 22 ps, 5.9%; branch 3 at q = (1/5, 0, 0), ×6, 31 cm⁻¹, 4.0 km/s, 2.2 ps, 5.5%; branch 1 at q = (0, 0, 1/11), ×2, 14 cm⁻¹, 2.8 km/s, 14 ps, 3.7%; branch 2 at q = (0, 1/5, 1/11), ×6, 21 cm⁻¹, 2.4 km/s, 5.0 ps, 3.6%; branch 3 at q = (1/5, 0, 1/11), ×6, 40 cm⁻¹, 4.0 km/s, 1.7 ps, 3.3%; branch 3 at q = (0, 1/5, 1/11), ×6, 41 cm⁻¹, 4.0 km/s, 1.3 ps, 2.5%. The modes nearest Γ also stand for the longer waves that the mesh misses, so their shares, and those of the lowest frequencies, depend on the mesh. The four-phonon rates are sampled at random, so the lifetime and share of a mode that is scattered mostly that way can be far off.", "It would be 15% higher without four-phonon scattering, the same with one isotope of each element, and the same by relaxation times, which treat every collision as resisting the flow. Tunnelling between modes gives 58% of it, or 0.30 W/(m K), which is left out of the shares of the heat above. Our own correction for the longest sound waves, which phono3py's mesh samples poorly, gives 7% of the conductivity. In grains of 100 nm, whose walls scatter every phonon, it is 0.49 W/(m K), or 94% as much. That includes 0.30 W/(m K) of tunnelling, which was calculated again with the walls' scattering added to the modes' widths. Of the heat in those grains, tunnelling aside, half is carried below 40 cm⁻¹ and nine tenths below 84, and the lowest three branches carry 68%. With tunnelling, the conductivity within such a grain is 0.47 W/(m K) along a, 0.47 along b and 0.53 along c. Tunnelling isn't calculated again for the mean values without four-phonon scattering and with one isotope of each element, but is held at 0.30 W/(m K).", "By the fitted force constants, the lowest optical mode at Γ is 50 cm⁻¹, moving the atoms mostly perpendicular to c, with 67% of its kinetic energy on La (35% on La1 and 32% on La2) and 24% on S; and the lowest mode of the waves that double the cell, at M, is 17 cm⁻¹, moving the atoms mostly perpendicular to c, with 63% of its kinetic energy on La (31% on La1 and 31% on La2) and 29% on S. Under 40 cm⁻¹ the fit can be off by tens of cm⁻¹, and can hide a weak instability. A mode can be low because its atoms are heavy, so these shares needn't show which atom is held most loosely.", "At 600 K its phonons are strongly damped. Heat then also shifts their frequencies, which is left out, and can change the value by a third or more.", "A separate calculation of its harmonic spectrum, by frozen waves, found no imaginary mode at its own wavevectors.", "The remaining notes are on the crystal's structure and ground state.", "The magnetic order is undecided, since the lowest states are too close to rank with confidence.", "A distortion to a lower symmetry strains the crystal by up to 0.5% and shifts atoms by up to 0.04 Å, which is averaged out in the structure that is given.", "Without a U, the gap in r²SCAN of a compound with moments on an open d shell can be several times too narrow."]}, "run_times": {"this_property": ["Drawing of randomly displaced supercells: 2 s on 4 vCPUs (AMD EPYC).", "r²SCAN single point, 96 runs (spin-polarised): from 43 s (69 atoms, 4 k-points) to 19 min (115 atoms, 12 k-points) on 16 vCPUs, summing to 3.9 h.", "PBEsol+U single point, 2 runs (23 atoms, 24 k-points, spin-polarised): 25 to 38 s each on 16 vCPUs (AMD EPYC).", "PBEsol+U single point, 2 runs (23 atoms, 12 k-points, spin-polarised, light settings): 33 to 36 s each on 4 vCPUs (AMD EPYC).", "PBEsol+U search for the lowest filling of the orbitals, 2 runs (23 atoms, 8 k-points, spin-polarised, light settings): 33 to 63 s each on 4 vCPUs (AMD EPYC).", "PBEsol+U relaxation, 2 runs (23 atoms, spin-polarised): 50 s (24 k-points, 7 steps) and 81 s (96 k-points, 2 steps) on 16 vCPUs (AMD EPYC).", "PBEsol+U single point with band energies, 3 runs (23 atoms, 96 k-points, spin-polarised): from 67 s (bands at 17 k-points) to 1.8 min (bands at 39 k-points) on 16 vCPUs (AMD EPYC), summing to 4.1 min.", "PBEsol+U DFPT permittivity and Born charges with their ground state (23 atoms, 36 k-points, 288-point k-mesh for the field's response in a reduced basis, spin-polarised): 13 min on 32 vCPUs (Intel Xeon).", "phono3py and FourPhonon, phonon Boltzmann transport with three-phonon scattering and randomly sampled four-phonon processes, after a fit of force constants to given forces (23 atoms, 275 three-phonon q-points): 11 min on 16 vCPUs (AMD EPYC).", "Together these used 75 vCPU-hours."]}}